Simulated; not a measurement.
{"formula": "Ti2V(PO4)3", "space_group": "R-3c", "property": "refractive index and optical absorption", "method": {"name": "r²SCAN+U by independent particles, moved to HSE06's gap, without excitons, local fields, phonons or spin–orbit coupling", "program": "dft", "known_error": "We have no test on magnets, and in our tests on 54 other crystals with direct gaps over 1.2 eV, it missed the refractive index measured below the gap by 3% on average."}, "notes": ["In a magnet one shift for all transitions is crude, and those within an ion's own shell, which colour many such crystals, are missing.", "HSE06 can hold up moments and open a false gap in a compound that is really a metal, as many with one d electron or a mixed valence are.", "The onsets share the error of HSE06's gap. In our tests on seven magnetic oxides of Ti or V, HSE06's gap was 0.9 to 2.2 eV wider than the measured one.", "Coordinates of k are in the reciprocal axes of the conventional cell.", "The remaining notes are on the crystal's structure and ground state.", "In our tests on oxides, the gap in r²SCAN with a U missed measured ones by 0.5 eV on average, and was about as often too wide as too narrow.", "r²SCAN+U can choose the wrong magnetic order, or give one to a crystal that really has none."], "caution": "Some of these results are doubtful; see the notes after them.", "structure": {"cell": {"a": 8.616, "c": 20.692}, "sites": [["Ti", "12c", 0, 0, 0.1436], ["V", "6b", 0, 0, 0], ["P", "18e", 0.2939, 0, 0.25], ["O", "36f", 0.0062, 0.1964, 0.3105], ["O", "36f", 0.0185, 0.1847, 0.9235]], "relaxed_in": "r²SCAN+U (U = 1.4 eV on Ti and 1 eV on V)", "starting_structure": "a calculated one from the Materials Project"}, "values": {"refractive_index_at_long_wavelengths": 2.98, "electronic_permittivity": 8.89, "refractive_index_at_589_nm": 1.83, "refractive_index_at_589_nm_by_polarisation": {"across c": 1.9, "along c": 1.68}, "birefringence_at_long_wavelengths": 2.516, "birefringence_at_589_nm": 0.223, "abbe_number": null, "onset_of_direct_absorption_at_1_per_μm_eV": 0.41, "onset_above_band_gap_eV": 0.01, "onset_of_direct_absorption_at_10_per_μm_eV": 0.46, "direct_absorption_at_589_nm_per_μm": 0, "efficiency_of_an_ideal_solar_cell_0.5_μm_thick_by_direct_absorption_percent": 4.0}, "ground_state": {"method": "r²SCAN+U", "program": "dft", "energy_above_hull_meV_per_atom": 15, "magnetic_order": "ferrimagnetic", "kind_of_order_is_decided_in_this_method": false}, "notes_on_the_results": {"notes": ["Those differ slightly, which adds to the error of any difference between the runs, and can by itself fail a check.", "Every transition is moved up by 0.19 eV, which makes the least direct gap 0.41 eV, as in HSE06. That is also its band gap.", "The transition across r²SCAN+U's least direct gap, at a point near k = (0, 0, 0.98), is weak: its Kane energy 2|p|²/m is 0.10 eV, as a mean over polarisations (0.00 across c and 0.29 along c). No transition at that point up to 3.0 eV higher has a mean Kane energy of 1 eV. But absorption is strong just above that gap, so the transition across the least direct gap doesn't describe the edge.", "Some polarisation reaches 1 per μm at 0.41 eV, and at 0.57 eV all of them do, a spread of 0.15 eV. By axis, it is first reached at 0.57 eV across c and 0.41 eV along c.", "Up to 7 eV, the mean ε₂, smoothed by 0.1 eV, has 6 peaks, of which the lowest in energy and the most prominent are 14 at 0.5 eV, 0.40 at 2.4 eV, 0.83 at 3.8 eV and 2.5 at 5.0 eV.", "The mean index rises by 0.1110 from 656 to 486 nm, for an Abbe number of 7.5, which doesn't count, since the crystal absorbs at or near those wavelengths.", "Sunlight (AM1.5G) offers 66.9 mA/cm² above the band gap of 0.41 eV, of which a film 500 nm thick on a mirror, with no reflection at its front, absorbs 30.0. With only the radiative loss of a perfect absorber with that gap, a film's efficiency would be 4.0%.", "Where absorption is strong near so narrow a direct gap, a small error in that gap changes the index greatly, even at long wavelengths. So the index, the permittivity and any birefringence may be far off.", "The remaining notes are on the crystal's structure and ground state.", "The magnetic order is undecided, since the lowest states are too close to rank with confidence."]}, "run_times": {"this_property": ["HSE06 single point with band energies, 3 runs (36 atoms, 16 k-points, spin-polarised): from 82 s to 2.9 min (both of those: bands at 5 k-points) on 16 vCPUs (AMD EPYC), summing to 6.7 min.", "PBEsol+U single point (36 atoms, 9 k-points, spin-polarised): 21 s on 4 vCPUs (AMD EPYC).", "PBEsol+U search for the lowest filling of the orbitals (36 atoms, 9 k-points, spin-polarised, light settings): 4.5 min on 4 vCPUs (AMD EPYC).", "PBEsol+U single point (36 atoms, 9 k-points, spin-polarised): 21 s on 4 vCPUs (AMD EPYC).", "r²SCAN+U single point with independent-particle optics (36 atoms, 108 k-points, 255 bands, k·p interpolation between the k-points, spin-polarised): 67 s on 16 vCPUs (AMD EPYC).", "r²SCAN+U single point with independent-particle optics (36 atoms, 108 k-points, 1 k-point for the optics, 71 empty bands, spin-polarised): 79 s on 16 vCPUs (Intel Xeon).", "Together these used 2.8 vCPU-hours."]}}